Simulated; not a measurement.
{"material": "amorphous Ge₃₁Ga₂₄Sb₁₀Te₃₅", "family": "selector and phase-change alloys", "design": {"base": "Te", "second": "Ga", "second_percent": 24, "third": "Sb", "third_percent": 10, "fourth": "Ge", "fourth_percent": 31}, "nominal_atomic_percent": {"Ga": 24.0, "Ge": 31.0, "Sb": 10.0, "Te": 35.0}, "method": "One cell of this glass, which learned potentials quenched from the melt and DFT then relaxed. One cell's values scatter about the glass's. The melts were cooled under a load, which was chosen to bring six trial glasses near their measured densities. So fast a quench leaves more disorder than a real glass has, and the composition may really crystallise or unmix. The cells were relaxed in r²SCAN+rVV10 at one k-point, without spin, first by VASP and then more tightly by our DFT code, which moved this cell's atoms by up to 0.23 Å. The density, the neighbours, the spectrum and HSE06's levels are our DFT code's, of the cells as it left them. The moduli, the formation energy and any dielectric constant are VASP's, of the cells as VASP had left them. A cell counts as relaxed if no force is over 0.15 eV/Å. A learned potential proposes how the ions follow a strain or a field, and directions in which it slides are pinned. That can leave one cell's modulus a fifth too high. The moduli are Voigt's averages, an upper bound. Neighbours are counted within 0.4 Å of the sum of their covalent radii but not across four-membered rings, and their means are over the atoms. The mean bond length averages each kind of bond's median. The formation energy is from the elements' crystals and molecules, whose runs had their own cutoff and k-meshes, with no correction. The electrons' responses are plain r²SCAN's. The spectrum is our DFT code's, of independent electrons on a 2×2×2 mesh, with the empty bands raised by HSE06's shift. Tauc's line is fitted where α is 100,000 to 400,000 per cm. The index is at 1550 nm, from that spectrum alone. The index leaves out the defects' absorption, below the Tauc gap or under 0.25 eV in r²SCAN. A nearly gapless cell's index can be a fifth from the others'. In plain r²SCAN this cell's gap is 0.32 eV at Γ, but 0.13 eV on the spectrum's mesh, so a gap at Γ overstates its band gap.", "check_against_measurements": {"summary": "Against measurements on chalcogenide films and glasses, this method's mean error, and its root-mean-square error in a change, were: density 3% low and 4% (32 cases, and 1 with no value); Young's modulus 14% low and 20% (32 cases); index 7% high and 11% (18 cases); dielectric constant κ 4% high and 24% (8 cases, and 2 with no value); Tauc gap 22% low and 29% (27 cases). Over amorphous materials of all sorts, they were 1% high and 2% for 50 bond lengths, and 1% high and 13% for 53 coordination numbers. Between like materials the Tauc gap did no better than predicting no change. There were too few cases to judge dielectric constant κ. No formation energy or thermal conductivity was compared. The check didn't have our DFT code's relaxation, spectra and levels, so the errors with those are untested.", "properties": {"density": {"bar": "met", "least_change_taken_as_resolved": "10%"}, "Young's modulus": {"bar": "missed, with an error in a change of 20%, against a bar of 13% and 44% for predicting no change", "least_change_taken_as_resolved": "22%"}, "refractive index": {"bar": "missed, with an error in a change of 11%, against a bar of 3.5% and 22% for predicting no change", "least_change_taken_as_resolved": "13%"}, "mean bond length": {"bar": "missed, with an error in a change of 2.7% among films, against a bar of 2% and 22% for predicting no change", "least_change_taken_as_resolved": "4%"}, "mean coordination number": {"bar": "missed, with an error in a change of 13% (15% among films), against a bar of 10% and 69% for predicting no change", "least_change_taken_as_resolved": "17%"}}, "failed": {"Tauc gap, between like materials": "an error in a change of 29%, against a bar of 9% and 24% for predicting no change"}}, "atoms_in_the_cell": {"Ga": 24, "Ge": 31, "Sb": 10, "Te": 35}, "density_g_per_cm3": 5.444, "youngs_modulus_gpa": null, "mean_coordination": 3.44, "mean_bond_length_angstrom": 2.623, "formation_energy_ev_per_atom": -0.056, "refractive_index": 4.318, "tauc_gap_ev": 0.558, "bulk_modulus_gpa": null, "shear_modulus_gpa": null, "hse06_gap_between_levels_at_gamma_ev": 0.462, "failures": ["It gave no response to a field. As VASP had left it, its gap in r²SCAN is under 0.25 eV, which is too narrow for a finite field."], "structure_from_the_learned_potential": {"cubic_cell_side_angstrom": 14.36, "positions_angstrom": {"Ga": [[7.833, 9.094, 13.608], [3.114, 6.318, 4.185], [11.532, 1.653, 0.461], [2.049, 3.548, 10.874], [5.17, 5.944, 6.774], [8.34, 10.16, 6.72], [4.734, 13.305, 13.564], [8.161, 3.676, 10.138], [12.276, 12.851, 1.915], [12.248, 9.342, 12.209], [5.477, 9.745, 4.419], [8.343, 3.182, 4.964], [1.55, 7.443, 7.027], [3.786, 13.141, 3.736], [0.76, 12.23, 12.991], [13.554, 6.804, 4.139], [9.2, 14.176, 7.011], [10.008, 6.888, 5.978], [13.012, 0.835, 8.008], [10.17, 5.741, 13.162], [4.087, 9.215, 13.044], [11.181, 9.237, 2.367], [5.995, 5.443, 12.956], [12.328, 3.674, 5.335]], "Ge": [[12.27, 4.03, 9.428], [8.978, 12.333, 13.443], [0.164, 6.401, 11.867], [5.474, 12.423, 11.371], [6.85, 13.955, 7.798], [3.706, 12.454, 9.508], [13.365, 13.293, 11.687], [5.597, 1.32, 2.519], [0.055, 0.282, 9.924], [10.574, 1.148, 8.495], [9.986, 3.555, 8.45], [3.089, 9.052, 7.966], [12.012, 5.656, 0.443], [12.778, 7.48, 1.91], [13.679, 7.773, 8.068], [12.338, 11.271, 10.719], [0.126, 8.631, 12.84], [11.914, 0.967, 12.42], [12.921, 6.355, 9.981], [6.985, 14.128, 10.297], [5.766, 2.904, 12.925], [1.939, 10.158, 12.16], [12.118, 1.314, 4.621], [2.182, 10.474, 9.758], [4.212, 10.588, 6.387], [3.79, 6.689, 13.17], [6.262, 2.087, 10.625], [10.139, 4.445, 6.066], [2.508, 0.09, 10.304], [4.671, 11.082, 0.275], [1.923, 6.122, 0.424]], "Sb": [[3.873, 2.173, 9.346], [9.71, 14.344, 10.784], [13.761, 2.575, 11.194], [12.235, 8.236, 5.923], [9.812, 11.6, 9.941], [2.457, 0.082, 12.965], [8.014, 10.529, 4.166], [4.845, 1.116, 6.716], [0.721, 8.458, 1.037], [14.269, 4.533, 13.795]], "Te": [[7.901, 6.605, 0.124], [3.009, 0.973, 2.563], [10.409, 10.002, 14.063], [3.241, 4.75, 2.15], [6.74, 3.609, 2.903], [13.911, 3.353, 7.508], [6.312, 9.8, 11.488], [3.594, 10.71, 2.653], [10.763, 7.434, 11.051], [1.43, 8.305, 4.489], [14.328, 11.568, 0.977], [2.681, 5.067, 6.525], [3.117, 2.869, 13.335], [10.411, 11.792, 7.19], [2.579, 6.224, 10.781], [11.787, 11.244, 3.881], [7.013, 5.933, 10.623], [6.255, 11.361, 7.919], [9.481, 0.665, 4.521], [9.965, 13.833, 1.069], [13.482, 13.857, 5.852], [2.847, 12.805, 6.169], [14.004, 10.474, 8.702], [8.641, 7.907, 7.891], [9.087, 7.963, 3.519], [9.583, 3.301, 12.38], [5.649, 7.072, 4.363], [14.261, 4.356, 3.776], [6.367, 13.69, 4.021], [7.225, 11.035, 0.928], [6.562, 3.56, 7.056], [6.518, 0.763, 0.052], [13.377, 0.865, 2.315], [5.218, 7.799, 8.639], [10.658, 3.808, 1.738]]}}, "structure_relaxed_by_dft": {"cubic_cell_side_angstrom": 14.31, "positions_angstrom": {"Ga": [[7.829, 9.057, 13.604], [3.072, 6.179, 4.141], [11.517, 1.724, 0.354], [2.114, 3.598, 10.804], [5.256, 5.886, 6.607], [8.283, 10.1, 6.828], [4.706, 13.213, 13.545], [8.167, 3.816, 10.177], [12.221, 12.833, 1.78], [12.25, 9.377, 12.18], [5.317, 9.615, 4.446], [8.351, 3.174, 4.917], [1.546, 7.292, 7.057], [3.653, 13.046, 3.794], [0.839, 12.111, 12.915], [13.459, 6.842, 4.113], [9.085, 14.211, 6.957], [10.016, 6.957, 5.94], [12.922, 0.82, 7.93], [10.161, 5.792, 13.115], [4.169, 9.1, 13.131], [11.095, 9.268, 2.304], [5.965, 5.378, 13.078], [12.256, 3.716, 5.261]], "Ge": [[12.259, 4.024, 9.413], [8.768, 12.353, 13.352], [0.161, 6.399, 11.855], [5.669, 12.328, 11.456], [6.722, 14.04, 7.755], [3.83, 12.199, 9.753], [13.441, 13.245, 11.637], [5.566, 1.255, 2.554], [0.114, 0.203, 9.759], [10.493, 1.19, 8.456], [9.958, 3.632, 8.443], [3.113, 8.886, 7.973], [11.95, 5.622, 0.456], [12.685, 7.497, 1.863], [13.619, 7.706, 8.036], [12.387, 11.249, 10.638], [0.134, 8.617, 12.871], [12.022, 0.959, 12.308], [12.905, 6.332, 9.971], [7.011, 14.051, 10.242], [5.843, 2.848, 12.936], [2.055, 10.037, 12.204], [11.986, 1.362, 4.548], [2.244, 10.258, 9.795], [3.972, 10.516, 6.346], [3.748, 6.577, 13.328], [6.342, 2.091, 10.626], [10.094, 4.512, 6.023], [2.599, 0.021, 10.102], [4.69, 11.02, 0.361], [1.767, 6.073, 0.489]], "Sb": [[3.954, 2.19, 9.362], [9.686, 14.279, 10.725], [13.834, 2.522, 11.064], [12.224, 8.334, 5.909], [9.853, 11.542, 9.912], [2.48, 0.075, 12.792], [7.844, 10.451, 4.27], [4.702, 1.316, 6.705], [0.718, 8.445, 1.109], [14.166, 4.488, 13.735]], "Te": [[7.909, 6.581, 0.169], [2.978, 0.934, 2.545], [10.35, 10.075, 13.933], [3.235, 4.677, 2.067], [6.623, 3.598, 2.959], [13.819, 3.343, 7.429], [6.337, 9.604, 11.455], [3.492, 10.632, 2.644], [10.754, 7.45, 11.065], [1.459, 8.206, 4.537], [0.074, 11.669, 0.992], [2.758, 4.972, 6.531], [3.174, 2.83, 13.216], [10.32, 11.815, 7.155], [2.609, 6.238, 10.802], [11.687, 11.295, 3.776], [6.528, 5.814, 10.576], [5.99, 11.467, 7.865], [9.349, 0.696, 4.442], [9.946, 13.852, 0.931], [13.328, 13.83, 5.745], [2.609, 12.765, 6.181], [14.066, 10.399, 8.65], [8.803, 7.888, 8.039], [9.037, 7.972, 3.532], [9.56, 3.359, 12.372], [5.608, 6.969, 4.161], [14.201, 4.391, 3.732], [6.235, 13.54, 4.062], [7.237, 10.989, 1.01], [6.629, 3.503, 7.03], [6.51, 0.689, 0.079], [13.258, 0.906, 2.263], [5.535, 8.012, 8.118], [10.555, 3.785, 1.755]]}}, "structure_as_vasp_had_left_it": {"cubic_cell_side_angstrom": 14.321, "positions_angstrom": {"Ga": [[7.775, 9.076, 13.588], [3.106, 6.184, 4.167], [11.373, 1.69, 0.393], [2.076, 3.604, 10.782], [5.306, 5.851, 6.61], [8.374, 10.127, 6.748], [4.667, 13.234, 13.516], [8.134, 3.805, 10.162], [12.218, 12.826, 1.799], [12.224, 9.373, 12.197], [5.401, 9.622, 4.452], [8.367, 3.157, 4.932], [1.597, 7.309, 7.078], [3.688, 13.064, 3.833], [0.778, 12.138, 12.912], [13.51, 6.821, 4.112], [9.141, 14.207, 6.955], [10.05, 6.939, 5.912], [12.951, 0.855, 7.94], [10.138, 5.792, 13.12], [4.121, 9.134, 13.142], [11.117, 9.26, 2.292], [5.946, 5.382, 13.073], [12.293, 3.706, 5.26]], "Ge": [[12.241, 4.056, 9.408], [8.752, 12.355, 13.331], [0.148, 6.403, 11.889], [5.554, 12.357, 11.383], [6.796, 13.982, 7.772], [3.72, 12.31, 9.612], [13.359, 13.276, 11.649], [5.592, 1.253, 2.568], [0.071, 0.252, 9.822], [10.519, 1.213, 8.442], [9.946, 3.648, 8.442], [3.165, 8.903, 8.008], [11.93, 5.604, 0.453], [12.692, 7.475, 1.863], [13.66, 7.697, 8.043], [12.379, 11.239, 10.644], [0.095, 8.626, 12.903], [11.922, 0.991, 12.343], [12.909, 6.349, 9.988], [7.009, 14.067, 10.27], [5.831, 2.848, 12.945], [2.008, 10.057, 12.195], [12.037, 1.346, 4.549], [2.232, 10.306, 9.789], [4.12, 10.517, 6.406], [3.733, 6.601, 13.323], [6.308, 2.09, 10.626], [10.118, 4.498, 6.014], [2.524, 0.059, 10.201], [4.643, 11.054, 0.363], [1.774, 6.111, 0.498]], "Sb": [[3.928, 2.174, 9.345], [9.7, 14.273, 10.697], [13.764, 2.585, 11.115], [12.262, 8.315, 5.902], [9.85, 11.528, 9.879], [2.422, 0.115, 12.884], [7.943, 10.432, 4.198], [4.735, 1.179, 6.712], [0.7, 8.483, 1.135], [14.172, 4.472, 13.785]], "Te": [[7.884, 6.599, 0.152], [2.997, 0.976, 2.625], [10.321, 10.067, 13.951], [3.286, 4.73, 2.051], [6.65, 3.596, 2.966], [13.851, 3.389, 7.456], [6.267, 9.633, 11.447], [3.517, 10.645, 2.685], [10.733, 7.449, 11.062], [1.488, 8.212, 4.549], [0.099, 11.699, 1.009], [2.79, 4.967, 6.546], [3.154, 2.864, 13.224], [10.423, 11.828, 7.139], [2.592, 6.263, 10.811], [11.765, 11.262, 3.798], [6.484, 5.807, 10.564], [6.203, 11.382, 7.89], [9.391, 0.685, 4.442], [9.887, 13.796, 0.992], [13.428, 13.861, 5.764], [2.772, 12.824, 6.303], [14.062, 10.389, 8.651], [8.851, 7.917, 8.001], [9.077, 7.925, 3.495], [9.496, 3.354, 12.401], [5.652, 6.956, 4.165], [14.239, 4.368, 3.713], [6.286, 13.535, 4.056], [7.2, 11.018, 0.972], [6.65, 3.47, 7.039], [6.492, 0.675, 0.069], [13.236, 0.918, 2.217], [5.603, 7.996, 8.106], [10.516, 3.805, 1.79]]}}, "notes_on_the_results": {"why_null": "Values of youngs_modulus_gpa, bulk_modulus_gpa and shear_modulus_gpa that aren't known to be sound are left out."}, "run_times": ["melt and quench on a learned NEP in LAMMPS, and an anneal on PET-MAD-S 1.6, 6 runs (100 atoms): 699 to 1,047 s each on 4 vCPUs (Intel Xeon).", "r²SCAN+rVV10 relaxation in our DFT code, 6 runs (100 atoms): 51 to 134 s each on 8 vCPUs (AMD EPYC).", "r²SCAN optical spectrum and HSE06 levels in our DFT code, 6 runs (100 atoms): 101 to 257 s each on 16 vCPUs (AMD EPYC, Intel Xeon)."]}